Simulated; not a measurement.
{"material": "amorphous Si₃N₄", "defect": "interstitial Cu", "method": "These results are calculated by density functional theory, in the hybrid HSE06 unless a key names another functional. The film is modelled by 6 periodic cells, with no surface, which were chosen from 32 for a low energy, a wide gap and few dangling bonds. First learned NEP potentials quenched them from the melt at about 20 K/ps and a chosen density, with springs against gas molecules, and the learned PET-MAD-S 1.6 annealed those. r²SCAN then aged each by keeping whichever of over 100 local disturbances lowered it, and r²SCAN+rVV10 relaxed it to zero stress. Plain r²SCAN then relaxed its atoms once more. Each site is a random hollow of a cell. The film only relaxes about the defect, and isn't melted or annealed with it, so an impurity that was there during growth may be bonded otherwise. The search can move the defect by a bond or more, and to another place at each charge. Our plane-wave PAW DFT code relaxed each charge at fixed volume and spin, first in r²SCAN (500 eV) from distorted starts and from the neighbouring charges' structures, and then in HSE06 (450 eV) from the best of those, at Γ. Spin–orbit coupling and zero-point motion are left out. Charged cells have Kumagai and Oba's correction, and vertical levels that of Gake et al., both in our own code, with the film's dielectric constants from perturbation theory in r²SCAN, at Γ in one to three of its cells.", "known_error": "In our tests, mostly on vacancies, H and main-group guests in oxides and nitrides, a site's thermodynamic level in HSE06 moved by 0.05 eV in VASP at the same structures (root mean square), by 0.2 in a cell four times as large, and by 0.2 with 60% more starts, which moved a mean of six sites by 0.1. Most hardly moved, and a few by 1 eV or more. Those starts moved HSE06's vertical levels by 0.4 eV, and formation energies in both HSE06 and r²SCAN by 0.2, apart from two sites in Si₃N₄. Where we compared them, HSE06's gaps of such cells lay from about 1.5 eV under measured ones (SiO₂ and AlN) to about 1 over (Nb₂O₅), so whether a level near an edge is in a real film's gap isn't settled.", "check_against_measurements": "We found no measured level of an identified defect in an amorphous nitride. In HSE06, eleven vertical levels in amorphous oxides were 0.9 eV from measured absorption, photoemission and detrapping energies (root mean square), which misses our bar of 0.6, though an absorption also has the attraction that these leave out. The error in a change was 1.2 eV, against 2.1 for predicting none. HSE06's thermodynamic levels in two silicate glasses failed against redox potentials in melts: under 80% of pairs were in order, and changes were worse than predicting none. A melt compensates each charge and these cells don't, and the errors follow the defect's charge, by about 1 eV for each unit.", "definitions": "A level is the Fermi level at which two relaxed charges are equal in energy, whatever barrier lies between them. A vertical level keeps the atoms of its first charge, and has no attraction between electron and hole. Each method's edges are its own highest filled and lowest empty levels of the same cell with nothing added. They can be tail states, and they and the film's own traps can lie on the miscoordinated atoms that a fast quench leaves. U is the level at which a charge gains an electron less that at which it loses one. It is given only at sites where every carrier is on or beside the defect, and the spin on the Cu changes in both steps with no bond between anions made or broken, so its mean needn't be the difference of the mean levels. A carrier counts as spread if under about half of it lies in a sphere of 15 atoms' volume. So small a cell can't hold a shallow, hydrogen-like state. A state with no unpaired electron is spin-restricted. Each method has its own state of each charge, which is the lowest that it found, except that one with a spread carrier has to be 0.7 eV lower to count, and one with a carrier trapped elsewhere 0.5 eV. Charges that weren't tried can be lower, as the film itself can trap further carriers. A bond is any contact within 0.45 Å of the covalent radii's sum that no third atom bridges at over 80°. Formation energies have the Fermi level at the method's own valence edge, and exchange atoms with fcc Cu. They leave out what the glass itself gained, where undoing the defect shows a gain. If the Cu held all the change, its formal valence would be the charge. An atom's spin or share is that in its Voronoi cell.", "charges_tried": ["+3", "+2", "+1", "0", "−1"], "site": "2 of 6", "place_angstrom": [9.57, 7.55, 9.38], "the_host_cells_atoms_by_number_of_bonds_in_r2scan": {"N": {"2": 1, "3": 60, "4": 3}, "Si": {"4": 46, "5": 2}}, "structure_before_relaxing_made_from_the_r2scan_host": {"lattice_angstrom": [[10.619, -0.158, -0.106], [-0.158, 10.69, -0.141], [-0.106, -0.141, 10.479]], "positions_angstrom": {"N1": [0.55, 4.46, 7.62], "N2": [4.6, 6.64, 1.6], "N3": [0.06, 0.04, 9.48], "N4": [8.17, 7.61, 5.54], "N5": [5.01, 1.41, 7.91], "N6": [9.99, 6.92, 7.73], "N7": [3.79, 0.19, 2.84], "N8": [1.54, 6.43, 2.78], "N9": [5.34, 2.45, 2.53], "N10": [9.63, 4.79, 9.61], "N11": [8.57, 9.39, 0.23], "N12": [2.85, 2.61, 3.83], "N13": [8.96, 4.4, 1.33], "N14": [6.06, 8.9, 1.23], "N15": [9.39, 5.34, 3.94], "N16": [0.97, 1.73, 7.36], "N17": [8.9, 1.53, 7.37], "N18": [7.3, 2.91, 9.3], "N19": [1.65, 4.62, 5.12], "N20": [2.07, 8.1, 8.61], "N21": [0.48, 9.07, 1.73], "N22": [0.34, 3.34, 2.8], "N23": [2.88, 5.61, 7.9], "N24": [4.03, 3.67, 6.18], "N25": [1.42, 6.94, 6.08], "N26": [4.28, 9.87, 5.14], "N27": [3.47, 9.45, 0.34], "N28": [5.15, 1.53, 4.97], "N29": [1.36, 10.52, 4.1], "N30": [-0.05, 8.21, 4.43], "N31": [8.09, 2.64, 3.16], "N32": [10.11, 2.69, 4.92], "N33": [9.4, 1.93, 0.3], "N34": [3.03, 3.09, 8.62], "N35": [6.72, 2.96, 6.47], "N36": [8.3, 8.12, 2.8], "N37": [1.63, 1.11, 1.49], "N38": [6.93, 7.29, 7.66], "N39": [3.98, 5.3, 3.74], "N40": [2.85, 8.22, 4.15], "N41": [4.43, 7.19, 9.51], "N42": [4.89, 9.41, 8.45], "N43": [5.58, 4.73, 8.1], "N44": [5.77, 7.71, 4.06], "N45": [2.2, 6.57, 0.4], "N46": [4.1, 1.62, 0.25], "N47": [9.72, 0.06, 5.54], "N48": [6.36, 5.55, 5.37], "N49": [7.35, 0.08, 9.34], "N50": [6.81, -0.2, 6.52], "N51": [6.74, 5.3, 2.7], "N52": [0.83, 9.57, 6.78], "N53": [9.88, 0.44, 2.74], "N54": [7.0, 0.95, 1.13], "N55": [2.98, 3.95, 1.55], "N56": [4.83, 7.48, 6.45], "N57": [7.17, 5.92, -0.07], "N58": [9.87, 6.99, 0.83], "N59": [8.34, 4.55, 7.32], "N60": [5.41, 4.22, 0.36], "N61": [8.78, 9.35, 7.65], "N62": [2.68, 0.18, 8.81], "N63": [6.59, 10.54, 3.47], "N64": [0.72, 2.88, 10.04], "Si65": [0.19, 9.79, 5.16], "Si66": [4.62, 8.1, 0.63], "Si67": [0.58, 10.62, 2.52], "Si68": [3.36, 0.32, 1.18], "Si69": [1.91, 2.86, 2.38], "Si70": [5.16, 2.37, 6.41], "Si71": [6.01, 0.01, 8.06], "Si72": [3.22, 4.07, 4.69], "Si73": [8.54, 7.73, 7.23], "Si74": [5.89, 0.03, 5.09], "Si75": [6.84, 1.52, 2.72], "Si76": [4.31, 8.19, 5.04], "Si77": [7.69, 1.59, 10.31], "Si78": [8.51, -0.06, 6.72], "Si79": [5.98, 5.63, 1.19], "Si80": [5.6, 5.83, 3.87], "Si81": [3.21, 9.35, 9.07], "Si82": [0.13, 4.29, 4.31], "Si83": [1.45, 7.29, 4.33], "Si84": [6.7, 8.83, 2.92], "Si85": [3.69, 1.57, 9.02], "Si86": [9.71, 1.98, 3.33], "Si87": [8.93, 9.93, 9.21], "Si88": [9.95, 3.58, 0.15], "Si89": [8.23, 4.39, 2.87], "Si90": [1.65, 5.39, 6.66], "Si91": [4.47, 3.08, 1.15], "Si92": [3.94, 4.32, 7.79], "Si93": [1.3, 3.11, 8.44], "Si94": [10.22, 1.64, 6.21], "Si95": [6.99, 10.07, 0.37], "Si96": [4.25, 1.71, 3.57], "Si97": [9.39, 8.5, 1.46], "Si98": [3.05, 5.73, 2.02], "Si99": [9.09, 7.19, 4.14], "Si100": [6.51, 7.19, 5.89], "Si101": [0.37, 1.46, 0.15], "Si102": [1.14, 0.17, 8.07], "Si103": [8.85, 5.76, 0.32], "Si104": [7.93, 2.86, 7.65], "Si105": [2.77, 6.66, 9.3], "Si106": [0.94, 7.31, 1.36], "Si107": [5.31, 7.75, 8.09], "Si108": [6.71, 4.64, 6.7], "Si109": [2.96, 9.94, 4.0], "Si110": [6.38, 4.36, 9.57], "Si111": [0.9, 7.96, 7.35], "Si112": [9.78, 5.19, 8.0], "Cu113": [9.57, 7.55, 9.38]}}, "gap_in_hse06_ev": 4.48, "gap_in_r2scan_ev": 3.59, "levels": [{"charges": "+3/+2", "above_valence_edge_in_hse06_ev": -0.24, "below_conduction_edge_in_hse06_ev": 4.72, "above_valence_edge_in_r2scan_ev": -0.99, "notes_on_hse06": ["Here it lies below the valence edge, so charge +3 is at best metastable.", "Here a carrier lies mainly on the film's atoms beyond the defect's first neighbours at charge +3, in a trap that the film has anyway or that the defect made."]}, {"charges": "+2/+1", "above_valence_edge_in_hse06_ev": 0.29, "below_conduction_edge_in_hse06_ev": 4.19, "above_valence_edge_in_r2scan_ev": -0.19}, {"charges": "+1/0", "above_valence_edge_in_hse06_ev": 2.84, "below_conduction_edge_in_hse06_ev": 1.64, "above_valence_edge_in_r2scan_ev": 1.97}, {"charges": "0/−1", "above_valence_edge_in_hse06_ev": 2.57, "below_conduction_edge_in_hse06_ev": 1.91, "above_valence_edge_in_r2scan_ev": 1.96}, {"charges": "+1/−1", "above_valence_edge_in_hse06_ev": 2.71, "below_conduction_edge_in_hse06_ev": 1.77, "above_valence_edge_in_r2scan_ev": 1.96}], "vertical_levels": [{"from_charge": "+2", "to_charge": "+1", "above_valence_edge_in_hse06_ev": 1.6, "below_conduction_edge_in_hse06_ev": 2.87}, {"from_charge": "+1", "to_charge": "+2", "above_valence_edge_in_hse06_ev": -0.67, "below_conduction_edge_in_hse06_ev": 5.14, "notes_on_hse06": ["Here it lies within the valence band."]}, {"from_charge": "0", "to_charge": "+1", "above_valence_edge_in_hse06_ev": 0.86, "below_conduction_edge_in_hse06_ev": 3.62}, {"from_charge": "0", "to_charge": "−1", "above_valence_edge_in_hse06_ev": 3.41, "below_conduction_edge_in_hse06_ev": 1.06}, {"from_charge": "−1", "to_charge": "0", "above_valence_edge_in_hse06_ev": 1.73, "below_conduction_edge_in_hse06_ev": 2.75}], "u_by_charge_in_hse06_ev": {"+1": 2.55, "0": -0.27}, "states_in_hse06": [{"charge": "+3", "unpaired_electrons": 2, "carriers": "some trapped elsewhere in the film", "formation_energy_in_r2scan_ev": 1.4, "correction_included_in_hse06_ev": 2.29, "bonds_of_the_added_Cu": "N at 2.04, N at 2.05, N at 2.15, N at 2.23, N at 2.46 Å", "atoms_with_most_spin": [{"atom": "N53", "spin": 0.73, "from_the_added_atom_angstrom": 4.4, "bonds": "Si at 1.72, Si at 1.72 Å"}, {"atom": "Cu113", "spin": 0.54}, {"atom": "N45", "spin": 0.2, "from_the_added_atom_angstrom": 2.2, "bonds": "Si at 1.67, Si at 1.70, Cu at 2.15 Å"}, {"atom": "N20", "spin": 0.11, "from_the_added_atom_angstrom": 2.0, "bonds": "Si at 1.75, Si at 1.77, Si at 1.79, Cu at 2.04 Å"}], "other_minima": [{"uncorrected_energy_over_this_in_hse06_ev": 0.67, "unpaired_electrons": 0, "carriers": "on or beside the defect"}], "unpaired_electrons_tried_in_either_method": [0, 2], "starts": {"HSE06": 2, "r²SCAN": 19}, "largest_force_ev_per_angstrom": 0.022, "relaxed_positions_of_atoms_that_moved_over_0.15_angstrom": {"N3": [0.16, -0.09, 9.51], "N20": [2.08, 8.23, 8.5], "N45": [1.86, 6.94, 0.08], "N58": [9.79, 6.9, 1.01], "Si81": [3.33, 9.42, 8.99], "Si98": [3.2, 5.62, 2.33], "Si106": [0.87, 7.15, 1.4], "Cu113": [11.63, 8.61, 10.05]}}, {"charge": "+2", "unpaired_electrons": 1, "carriers": "on or beside the defect", "lowest_of_the_charges_tried_at_fermi_levels": "below 0.29 eV", "formation_energy_in_r2scan_ev": 0.41, "correction_included_in_hse06_ev": 1.19, "bonds_of_the_added_Cu": "N at 2.04, N at 2.05, N at 2.17, N at 2.21, N at 2.46 Å", "atoms_with_most_spin": [{"atom": "Cu113", "spin": 0.53}, {"atom": "N45", "spin": 0.2, "from_the_added_atom_angstrom": 2.2, "bonds": "Si at 1.67, Si at 1.69, Cu at 2.17 Å"}, {"atom": "N20", "spin": 0.1, "from_the_added_atom_angstrom": 2.0, "bonds": "Si at 1.76, Si at 1.77, Si at 1.79, Cu at 2.05 Å"}], "unpaired_electrons_tried_in_either_method": [1], "starts": {"HSE06": 1, "r²SCAN": 18}, "largest_force_ev_per_angstrom": 0.015, "relaxed_positions_of_atoms_that_moved_over_0.15_angstrom": {"N3": [0.16, -0.09, 9.53], "N20": [2.07, 8.23, 8.51], "N45": [1.86, 6.93, 0.09], "N58": [9.79, 6.92, 1.01], "Si81": [3.31, 9.42, 8.99], "Si98": [3.2, 5.62, 2.33], "Si106": [0.86, 7.18, 1.41], "Cu113": [11.62, 8.63, 10.06]}}, {"charge": "+1", "unpaired_electrons": 0, "carriers": "on or beside the defect", "lowest_of_the_charges_tried_at_fermi_levels": "above 0.29 eV and below 2.71 eV", "formation_energy_in_r2scan_ev": 0.22, "correction_included_in_hse06_ev": 0.42, "bonds_of_the_added_Cu": "N at 2.03, N at 2.08, N at 2.12 Å", "unpaired_electrons_tried_in_either_method": [0, 2], "starts": {"HSE06": 1, "r²SCAN": 15}, "largest_force_ev_per_angstrom": 0.031, "relaxed_positions_of_atoms_that_moved_over_0.15_angstrom": {"Cu113": [11.44, 8.83, 10.08]}}, {"charge": "0", "unpaired_electrons": 1, "carriers": "on or beside the defect", "formation_energy_in_r2scan_ev": 2.19, "bonds_of_the_added_Cu": "N at 2.03, N at 2.15, N at 2.20, Si at 2.29 Å", "atoms_with_most_spin": [{"atom": "Cu113", "spin": 0.33}, {"atom": "Si87", "spin": 0.27, "from_the_added_atom_angstrom": 2.3, "bonds": "N at 1.71, N at 1.72, N at 1.74, Cu at 2.29 Å"}], "unpaired_electrons_tried_in_either_method": [1], "starts": {"HSE06": 2, "r²SCAN": 17}, "largest_force_ev_per_angstrom": 0.037, "relaxed_positions_of_atoms_that_moved_over_0.15_angstrom": {"N3": [0.21, 0.07, 9.48], "N20": [2.18, 8.15, 8.42], "N45": [1.88, 6.74, 0.09], "N49": [7.07, 0.1, 9.37], "Si78": [8.52, -0.05, 6.9], "Si87": [9.53, 9.34, 9.35], "Si98": [3.17, 5.63, 2.29], "Cu113": [10.62, 7.34, 9.51]}}, {"charge": "−1", "unpaired_electrons": 0, "carriers": "on or beside the defect", "lowest_of_the_charges_tried_at_fermi_levels": "above 2.71 eV", "formation_energy_in_r2scan_ev": 4.15, "correction_included_in_hse06_ev": 0.02, "bonds_of_the_added_Cu": "N at 2.15, N at 2.15, Si at 2.21, N at 2.38, Si at 2.46 Å", "unpaired_electrons_tried_in_either_method": [0], "starts": {"HSE06": 1, "r²SCAN": 14}, "largest_force_ev_per_angstrom": 0.029, "relaxed_positions_of_atoms_that_moved_over_0.15_angstrom": {"N3": [0.2, 0.11, 9.46], "N6": [9.97, 6.82, 7.52], "N20": [2.27, 8.14, 8.37], "N45": [1.91, 6.73, 0.1], "N49": [7.08, 0.11, 9.37], "N58": [9.83, 6.93, 1.04], "N61": [8.79, 9.32, 7.81], "Si78": [8.53, -0.07, 6.92], "Si87": [9.64, 9.24, 9.35], "Si98": [3.16, 5.65, 2.28], "Cu113": [10.76, 7.35, 9.45]}}]}